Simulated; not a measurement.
{"formula": "La2PdCu4Ge3", "space_group": "P-4m2", "property": "electric field gradients and quadrupole couplings", "method": {"name": "r²SCAN", "program": "our DFT code", "known_error": "In our tests on 74 crystals, 83 quadrupole couplings of various elements lay typically 10% from the measured ones, and within 25% four times in five, though small ones can be far off."}, "notes": ["The gradients are for atoms at rest. Vzz is the tensor's principal value of largest size. A coupling is the size of eQVzz/h, for the isotope's tabulated quadrupole moment Q (Stone, IAEA, INDC(NDS)-0833, 2021). A site's number counts its element's sites in the structure's order.", "The gradient at Pd is what is left of large parts that cancel. In our repeats of gradients over 0.3 × 10²¹ V/m² that passed our other checks, our DFT code's and VASP's sizes differed by over a quarter at 3 of 36 sites of Pd and 12 of 55 of Pt."], "caution": "Some of these results are doubtful; see the notes after them.", "structure": {"cell": {"a": 4.259, "c": 9.95}, "sites": [["La", "2g", 0, 0.5, 0.252], ["Pd", "1a", 0, 0, 0], ["Cu", "1c", 0.5, 0.5, 0.5], ["Cu", "1d", 0, 0, 0.5], ["Cu", "2g", 0, 0.5, 0.8687], ["Ge", "1b", 0.5, 0.5, 0], ["Ge", "2g", 0, 0.5, 0.6276]], "relaxed_in": "r²SCAN", "starting_structure": "a calculated one from the Alexandria database"}, "values": {"sites": {"La": {"Vzz_1e21_V_per_m2": -2.99, "asymmetry": 0.78, "isotope": "139La", "quadrupole_coupling_size_MHz": 14.9, "highest_NQR_line_MHz": 2.99}, "Pd": {"Vzz_1e21_V_per_m2": 10.1, "asymmetry": 0.0, "isotope": "105Pd", "quadrupole_coupling_size_MHz": 161, "highest_NQR_line_MHz": 48.2}, "Cu1": {"Vzz_1e21_V_per_m2": -0.34, "asymmetry": 0.0, "Vzz_axis": "along c", "isotope": "63Cu", "quadrupole_coupling_size_MHz": 1.78, "highest_NQR_line_MHz": 0.892}, "Cu2": {"Vzz_1e21_V_per_m2": -0.18, "asymmetry": 0.0, "Vzz_axis": "along c", "isotope": "63Cu", "quadrupole_coupling_size_MHz": 0.984, "highest_NQR_line_MHz": 0.492}, "Cu3": {"Vzz_1e21_V_per_m2": -1.47, "asymmetry": 0.46, "Vzz_axis": "along c (towards a neighbouring Ge)", "isotope": "63Cu", "quadrupole_coupling_size_MHz": 7.82, "highest_NQR_line_MHz": 4.04}, "Ge1": {"Vzz_1e21_V_per_m2": -6.63, "asymmetry": 0.0, "isotope": "73Ge", "quadrupole_coupling_size_MHz": 31.4, "highest_NQR_line_MHz": 5.23}, "Ge2": {"Vzz_1e21_V_per_m2": 2.19, "asymmetry": 0.26, "isotope": "73Ge", "quadrupole_coupling_size_MHz": 10.4, "highest_NQR_line_MHz": 1.72}}}, "ground_state": {"method": "r²SCAN", "program": "our DFT code", "energy_above_hull_meV_per_atom": 47, "magnetic_order": "none"}, "notes_on_the_results": {"notes": ["By Löwdin's projections, Cu1's d orbitals hold 9.70 electrons, and dxy + dx²−y² − (dxz + dyz)/2 − dz² is +0.02, with z along the axis of Vzz; Cu2's d orbitals hold 9.69 electrons, and dxy + dx²−y² − (dxz + dyz)/2 − dz² is +0.01, with z along the axis of Vzz; Cu3's d orbitals hold 9.69 electrons, and dxy + dx²−y² − (dxz + dyz)/2 − dz² is +0.01, with z along the axis of Vzz. These counts move charge from anions to cations, so they compare only between sites with like neighbours, and to about 0.03 electron. A positive imbalance makes Vzz more positive, but uneven p orbitals, which aren't counted, often outweigh it.", "At La, Pd, Ge1 and Ge2, a coarser mesh of k-points may change the gradient by up to a quarter, or by 0.04 × 10²¹ V/m² where it is small."]}, "run_times": {"this_property": ["Our DFT code, r²SCAN single point with electric field gradients (10 atoms, 2,250 k-points): 44 s on 16 vCPUs (AMD EPYC).", "Our DFT code, r²SCAN single point with electric field gradients (10 atoms, 1,024 k-points): 94 s on 4 vCPUs (AMD EPYC).", "Our DFT code, r²SCAN single point (10 atoms, 486 k-points): 62 s on 4 vCPUs (AMD EPYC).", "Together these used 22 vCPU-minutes."]}}